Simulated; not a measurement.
{"formula": "LaCoSn2", "space_group": "Cmcm", "property": "orbital make-up of the electronic states", "method": {"name": "r²SCAN, with Löwdin's projections of the states", "program": "our DFT code", "known_error": "In our tests on 61 crystals, our DFT code and VASP agreed within 0.05 eV on a centre and 1 point on a share nine times in ten, but another choice of orbitals often changes a share by 10 to 60% of itself, and typically moves a centre by 0.1 eV, or by 0.3 for an early metal's d and 0.7 for a metal's p."}, "notes": ["Our DFT code projects the states on free atoms' orbitals, made orthogonal by Löwdin's method, and our own script averages over energy, so counts and shares are approximate.", "A shell's centre is the mean energy of the middle 80% of its filled states, over all its element's atoms, and its marks are the means around their 10% and 90% points. Its count includes its share of the bonds, so a formally empty shell has one too.", "Energies are from the Fermi level, and states are counted down to −12 eV, or −17 for La 5d, Sn 5s and Sn 5p. A shell may have gaps between its marks, so its centre is a mean and needn't be a level. Weight in a distant band can pull a mark far out, and the centre too.", "Densities of states are of both spins, and are converged to about 5%, except beside narrow peaks and in dips. Those at the Fermi level are averaged over about 0.1 eV, so beside a steep edge they take in its tail.", "The rest of the states lies in shells that aren't named, such as most elements' outer s, or in no orbital, as between the atoms. Most metals' empty p shells aren't projected on, so their neighbours' counts and shares take in part of that weight.", "The d shell of La is wide enough to take in part of the neighbours' states, so its weight in the filled states and at the Fermi level can be too high.", "The f shell of La is empty in the free atom, so its count is mixed in from other states, and its weight in the filled states and at the Fermi level depends much on the projection.", "These states are calculated without spin–orbit coupling, which would split Sn 5p.", "The remaining notes are on the crystal's structure and ground state.", "r²SCAN puts the magnetic metals Cr, Fe and Co too low in energy beside many of their compounds, so one that has been made can seem unstable, most of all where that element is among its competing phases.", "r²SCAN can give a metal moments that are too large, or that the real one lacks, and can choose the wrong order."], "caution": "The crystal's structure or ground state is in some doubt; see the notes after the results.", "structure": {"cell": {"a": 4.561, "b": 17.299, "c": 9.504}, "sites": [["La", "4a", 0, 0, 0], ["La", "4c", 0, 0.2058, 0.25], ["Co", "8f", 0, 0.3552, 0.5031], ["Sn", "4c", 0, 0.4094, 0.25], ["Sn", "4c", 0, 0.5763, 0.25], ["Sn", "8f", 0, 0.1961, 0.5854]], "relaxed_in": "r²SCAN", "starting_structure": "a guess, made by putting other elements into another crystal's structure, and relaxing or resizing it with learned potentials"}, "values": {"filled_shells": {"La 5d": {"electrons_per_atom": 2.3, "centre_eV": -2.38, "lower_mark_eV": -7.2, "upper_mark_eV": -0.5}, "La 4f": {"electrons_per_atom": 0.2, "centre_eV": -1.46, "lower_mark_eV": -4.4, "upper_mark_eV": -0.2}, "Co 3d": {"electrons_per_atom": 7.9, "centre_eV": -1.66, "lower_mark_eV": -3.0, "upper_mark_eV": -0.5}, "Sn 5s": {"electrons_per_atom": 1.4, "centre_eV": -7.48, "lower_mark_eV": -9.5, "upper_mark_eV": -3.7}, "Sn 5p": {"electrons_per_atom": 2.7, "centre_eV": -2.71, "lower_mark_eV": -6.3, "upper_mark_eV": -0.8}}, "states_at_the_fermi_level_per_eV_per_atom": 0.41, "mean_states_per_eV_per_atom_in_ranges_from_the_fermi_level": {"−1.5 to 0 eV": 1.01, "−0.3 to 0 eV": 0.54, "0 to 0.3 eV": 0.57, "0 to 1.5 eV": 0.55}, "shares_at_the_fermi_level_percent": {"Co 3d": 45, "Sn 5p": 22, "La 5d": 21, "La 4f": 4, "Sn 5s": 3, "the rest": 6}, "states_at_the_fermi_level_per_eV_per_atom_of_its_element": {"La 5d": 0.34, "La 4f": 0.063, "Co 3d": 0.73, "Sn 5s": 0.026, "Sn 5p": 0.18}}, "ground_state": {"method": "r²SCAN", "program": "our DFT code", "energy_above_hull_meV_per_atom": 86, "magnetic_order": "antiferromagnetic"}, "notes_on_the_results": {"notes": ["Within 1.5 eV of the Fermi level the density of states, per eV and atom and averaged over about 0.1 eV, is highest (1.43) at −0.80 eV. Within 1.5 eV of the Fermi level it is lowest (0.40) at +0.90 eV.", "The remaining notes are on the crystal's structure and ground state.", "Another structure of this formula, one built by analogy with a form of LaNiSn₂, in space group Cmcm too but with its atoms arranged differently, lies 61 meV per atom below the crystal.", "In its magnetic order, a distortion shifts atoms by up to 0.03 Å, which is averaged out in the structure that is given."]}, "run_times": {"this_property": ["Our DFT code, r²SCAN single point with density of states (32 atoms, 4×4×4 k-mesh, 448-point k-mesh for the density of states, spin-polarised): 5.8 min on 16 vCPUs (AMD EPYC)."]}}